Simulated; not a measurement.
{"formula": "MoNi2Pd", "space_group": "Pmmm", "property": "plasma frequency and Fermi velocity", "method": {"name": "r²SCAN", "program": "The DFT code and BoltzTraP2 26.3.1", "known_error": "In our tests on 28 metals, its plasma frequencies missed the measured ones by 13% in the median and were mostly too high, most of all in the magnets Fe and FeSn, at 1.7 and 2.6 times the measured."}, "notes": ["BoltzTraP2 interpolated the bands from 620 irreducible k-points. The sums over the Fermi surface are at 300 K, without spin–orbit coupling. The plasma frequency is Drude's, unscreened. All electrons are taken to have one mean free path λ, which isn't calculated. Correlations that make electrons heavier are left out."], "values": {"plasma_frequency_eV": 5.39, "rms_fermi_velocity_1e5_m_per_s": 4.16, "resistivity_times_mean_free_path_1e-16_ohm_m2": 7.77, "lowest_plasma_frequency_eV": 4.35, "highest_plasma_frequency_eV": 5.99, "resistivity_times_mean_free_path_along_best_axis_1e-16_ohm_m2": 6.63, "resistivity_times_mean_free_path_along_worst_axis_1e-16_ohm_m2": 10.3}, "structure": {"cell": {"a": 2.669, "b": 3.61, "c": 5.307}, "sites": [["Mo", "1a", 0, 0, 0], ["Ni", "2t", 0.5, 0.5, 0.2404], ["Pd", "1c", 0, 0, 0.5]], "relaxed_in": "r²SCAN", "starting_structure": "a calculated one from the Alexandria database"}, "ground_state": {"method": "r²SCAN", "program": "dft", "energy_above_hull_meV_per_atom": 89, "magnetic_order": "none"}, "notes_on_the_results": {"notes": ["The plasma frequency is 5.99 eV along c, 5.69 along a and 4.35 along b, with a root mean square of 5.39. On their own k-mesh, these sums have 0.82 states per eV and atom at the Fermi level.", "The resistivity times λ is 6.63 × 10⁻¹⁶ Ω m² along c, 7.26 along a and 10.3 along b, with a harmonic mean of 7.77."]}, "run_times": {"this_property": ["r²SCAN single point with band energies, 3 runs (4 atoms, 864 k-points): from 7 s (bands at 230 k-points) to 11 s (bands at 320 k-points) on 4 vCPUs (Intel Xeon), summing to 27 s.", "BoltzTraP2, band interpolation and Boltzmann transport, 2 runs (4 atoms, 7 bands): 8 s (230 irreducible k-points) and 13 s (620 irreducible k-points) on 4 vCPUs (AMD EPYC).", "Together these used 3.2 vCPU-minutes."]}}